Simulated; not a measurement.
{"title": "Ga(CH₃)₃(g) → Ga(CH₃)₂* + CH₃*, at the two atoms of one dimer (bare Ge and bare Ge) on otherwise Cl-covered Ge(001)-2×1", "sort": "dissociative adsorption", "process": "epitaxy on Ge from the vapour, or its doping, pretreatment or contamination", "equation": "Ga(CH₃)₃(g) → Ga(CH₃)₂* + CH₃*", "surface": "Cl-covered Ge(001)-2×1: rows of dimers, eight to a cell. Each dangling bond bears Cl, except at the reacting site. The site is the two atoms of one dimer (Ge and Ge), which are bare. What it costs to uncover a site isn't counted. In the equation, * marks a group on the surface.", "molecules": ["trimethylgallium"], "series": [{"series": "dissociative adsorption, as the cover of the other sites changes (reaction: Ga(CH₃)₃(g) → Ga(CH₃)₂* + CH₃*; crystal: Ge; face: (001)-2×1; at the two atoms of one dimer (bare Ge and bare Ge))", "what_changes": "the cover of the other sites", "here": "Cl"}, {"series": "dissociative adsorption, as the crystal changes (reaction: Ga(CH₃)₃(g) → Ga(CH₃)₂* + CH₃*; face: (001)-2×1; cover of the other sites: Cl; site: the two atoms of one dimer)", "what_changes": "the crystal", "here": "Ge, at the two atoms of one dimer (bare Ge and bare Ge)"}, {"series": "dissociative adsorption, as the reaction changes (crystal: Ge; face: (001)-2×1; cover of the other sites: Cl; at the two atoms of one dimer (bare Ge and bare Ge))", "what_changes": "the reaction", "here": "Ga(CH₃)₃(g) → Ga(CH₃)₂* + CH₃*"}], "method": {"slab": "The slab has 7 atomic layers, and was built at the bulk's r²SCAN+rVV10 lattice constants. Its lowest two layers are held, as is the underside's ending of H. The top's reconstruction and cover were chosen, and weren't tested against others. For this record DFT relaxed all but the 64 held atoms of the slab's 158 (Ge₁₁₂H₃₂Cl₁₄), in a periodic cell of 16.00 by 16.00 Å at 90° (2.56 nm²) that is 27.5 Å high.", "dft": "Plane-wave PAW DFT in our DFT code, with a cutoff of 510 eV (around which the plane waves fade out), the single k-point (0.25, 0.25), Gaussian smearing of 0.02 eV and a dipole correction. Each gas is one molecule in a box, at the same cutoff. Structures were converged on r²SCAN+rVV10's own forces, to 0.03 eV/Å unless a doubt says otherwise, by our optimiser, in which a learned potential only chooses the next point. Each energy is then a single point with a search for lower electronic states, magnetic ones included. The values in HSE06-D3(BJ), rev-vdW-DF2 and RPBE are such single points on r²SCAN+rVV10's structures, and not those methods' own minima or saddles. RPBE has no dispersion term, so can put a state that dispersion binds, as it does a large adsorbed molecule, far too high.", "search": "Paths were searched with the potential PET-MAD (PET-MAD-S 1.6, learned from r²SCAN without spin), with D3(BJ) added. From 2 choices of reacting atoms it relaxed 80 poses with the bonds half made, tried to climb from 11 of them to saddles, and drove the bonds from 10 other starts, and found 5 paths, repeats included. One of the lowest paths was then tried in DFT. A lower path, or another reaction altogether, may exist. Any barrier between the gas and the path's start wasn't searched for in DFT.", "clusters": "A value “on a cluster” is the slab's in HSE06-D3(BJ), plus the named method's less HSE06-D3(BJ)'s on C3H21GaGe9, which is cut from each structure around the reacting atoms, with H on its 12 cut bonds. A gas is its own cluster. Those runs are our DFT code's, all-electron and scalar-relativistic, with the functionals in x2c-TZVPPall with added diffuse functions, and with no counterpoise correction. Whatever the cluster leaves out, such as most of a molecule's binding by dispersion, stays the hybrid's. As a test of the cut, the change from r²SCAN+rVV10 to HSE06-D3(BJ) in the reaction energy differs by 0.03 eV between cluster and slab, or 1% of that value.", "zero_point_terms": "They are harmonic, from the vibrations of 19 atoms at and around the reacting bonds, with all the others held. Each is for r²SCAN+rVV10's own states, and needn't suit a method whose value is between others."}, "known_errors": ["This sort of step missed our check against measurements. Against 3 measured activation energies of hydrides' and HCl's sticking on Si(001) and Ge(001), with zero-point terms added and the lowest of our mechanisms for each, r²SCAN+rVV10 was off by 0.33 eV on average (98% of their mean size), and too low in each. On the same structures the error was 0.26 eV (77%) in HSE06-D3(BJ), 0.21 eV (62%) in rev-vdW-DF2, 0.19 eV (57%) in RPBE. An apparent activation energy of sticking is only a rough measure of the saddle's energy from the gas.", "In 94 random steps of this kind, a second search with two to four times the tries found a path more than 0.1 eV lower, or one with no barrier, in 6, where barriers averaged 1.0 eV. Six slower ones hadn't ended, and neither search can find a mechanism that wasn't among its routes.", "On our structures, mostly of non-metals, VASP's single points repeated 133 of r²SCAN+rVV10's barriers to 0.008 eV on average (1% of their mean size), and 159 reaction energies to 0.012 eV (1%). A finer k-mesh moved such values by under 0.01 eV on average (under 1%), and by 0.17 eV at most.", "Energies are electronic ones, extrapolated to no smearing, with no zero-point, thermal or entropy terms and no spin–orbit coupling. They hold for this slab and coverage, and the slab's size wasn't varied for this case."], "reacting_bonds": {"site_and_mechanism": "Ga(CH₃)₂ goes to a surface Ge atom and CH₃ to the other", "bonds_to_form": ["Ga159–Ge12", "C160–Ge11"], "bonds_to_break": ["Ga159–C160"]}, "outcome": "No barrier was found along this path. DFT followed it downhill to the reacted state. It starts 0.38 eV below the reactants apart, with the gas's nearest atom 3.0 Å from one of the surface's.", "values": [{"quantity": "barrier from the path's start to its end", "definition": "No saddle was found, in r²SCAN+rVV10. The other methods didn't test that.", "eV": {"r²SCAN+rVV10": 0.0}}, {"quantity": "reaction energy", "definition": "The energy of the path's end less that of the reactants apart. It's negative where the step releases energy. The product is the minimum in which this path ends, and may not be the lowest.", "eV": {"r²SCAN+rVV10": -2.57, "HSE06-D3(BJ)": -2.66, "rev-vdW-DF2": -2.15, "RPBE": -1.26, "ωB97M-V on a cluster": -2.6}, "agreement": "The slab's 3 methods with dispersion agree on the sign, and span 0.51 eV, or 20% of r²SCAN+rVV10's value. RPBE, without dispersion, has the same sign as r²SCAN+rVV10.", "zero_point_term_to_add_eV": {"r²SCAN+rVV10": 0.11}}], "states": {"about": "All of these are r²SCAN+rVV10's, unless a key names another method. An atom's number is its place in the cell, and a bonded neighbour is any atom within about 1.3 times the sum of the covalent radii, which at a saddle can be a mere contact. Energies count from the surface before the step, with any arriving gas far away. Bader's charges are left out where their basins were doubtful, and on a slab with covalent bonds between like atoms, where their signs can mislead. Löwdin's are on another scale, and are too positive by the electrons that their orbitals miss, as their mean shows. A slab's gap and edges are those of the whole thin slab at its k-points, surface states and underside included, so they aren't the material's own. Those points omit Γ, so they can overstate even the slab's gap, and serve only to compare states. Where a molecule has no bound empty level, its LUMO is a state of its box. The dipole is the whole cell's, and is positive where its positive end is on top.", "in_order": [{"state": "the surface before the step", "is": "a minimum", "bonded_neighbours_Å": {"Ge11": "Ge23 2.43, Ge27 2.44, Ge12 2.53", "Ge12": "Ge11 2.53, Ge28 2.53, Ge24 2.53"}, "loewdin_charges_e": {"Ge11": 0.26, "Ge12": 0.01, "mean of all atoms": 0.03}, "gap_eV": {"r²SCAN+rVV10": 1.1, "HSE06-D3(BJ)": 1.51}, "band_edges_from_the_vacuum_eV": {"r²SCAN+rVV10": {"highest_filled": -6.46, "lowest_empty": -5.36}, "HSE06-D3(BJ)": {"highest_filled": -6.7, "lowest_empty": -5.19}}, "dipole_e_Å": -1.9}, {"state": "the arriving gas", "is": "a molecule of GaC₃H₉", "lengths_Å": {"Ga159–C160": 1.96}, "bonded_neighbours_Å": {"Ga159": "C164 1.96, C160 1.96, C168 1.96", "C160": "H162 1.09, H163 1.09, H161 1.09, Ga159 1.96"}, "loewdin_charges_e": {"Ga159": 0.96, "C160": -0.8, "mean of all atoms": 0.03}, "homo_lumo_gap_eV": {"r²SCAN+rVV10": 5.45, "HSE06-D3(BJ)": 6.18}}, {"state": "the path's start", "is": "no minimum, but the point from which DFT's free relaxation began, as the potential's search placed it", "energy_eV": -0.38, "lengths_Å": {"Ga159–Ge12": 4.18, "C160–Ge11": 3.85, "Ga159–C160": 1.97}}, {"state": "the path's end", "is": "a minimum", "energy_eV": -2.57, "lengths_Å": {"Ga159–Ge12": 2.49, "C160–Ge11": 1.96, "Ga159–C160": 4.06}, "bonded_neighbours_Å": {"Ge11": "C160 1.96, Ge27 2.45, Ge23 2.45, Ge12 2.53", "Ge12": "Ge28 2.47, Ge24 2.47, Ge11 2.53, Ga159 2.49", "Ga159": "C164 1.94, C168 1.95, Ge12 2.49", "C160": "H163 1.09, H161 1.09, H162 1.09, Ge11 1.96"}, "loewdin_charges_e": {"Ge11": 0.31, "Ge12": -0.07, "Ga159": 0.73, "C160": -0.66, "mean of all atoms": 0.03}, "gap_eV": {"r²SCAN+rVV10": 1.74, "HSE06-D3(BJ)": 2.14}, "dipole_e_Å": -1.43}]}, "structures": {"about": "Positions in Å of the reacting groups and the atoms that hold them, with the vacuum along +z. The slab is periodic in its plane, so two bonded atoms may be printed a cell apart. The minima and saddles are r²SCAN+rVV10's.", "the path's start": "Ge11 9.08 8.00 15.03; Ge12 11.48 8.00 15.85; Ge23 8.07 6.00 14.10; Ge24 11.89 6.16 14.15; Ge27 8.07 10.01 14.10; Ge28 11.89 9.85 14.15; Ga159 9.35 8.16 19.44; C160 7.58 8.19 18.58; H161 6.87 8.27 19.41; H162 7.40 9.06 17.94; H163 7.32 7.27 18.05; C164 10.23 9.83 19.94; H165 9.97 10.05 20.98; H166 11.32 9.75 19.90; H167 9.92 10.68 19.33; C168 10.07 6.42 19.99; H169 10.59 5.94 19.15; H170 10.79 6.52 20.80; H171 9.27 5.75 20.30", "the path's end": "Ge11 8.75 8.01 15.43; Ge12 11.28 8.01 15.56; Ge23 8.11 6.06 14.08; Ge24 11.88 6.10 14.10; Ge27 8.12 9.94 14.06; Ge28 11.88 9.91 14.12; Ga159 11.84 7.92 17.99; C160 7.86 8.06 17.17; H161 8.26 8.88 17.76; H162 6.79 8.23 17.02; H163 8.00 7.11 17.69; C164 13.22 9.02 18.79; H165 13.90 8.38 19.35; H166 13.79 9.62 18.08; H167 12.72 9.69 19.49; C168 10.60 6.82 19.02; H169 10.04 6.10 18.42; H170 11.17 6.28 19.78; H171 9.90 7.48 19.53"}, "run_times": ["relaxations with the learned potential PET-MAD and D3(BJ) (158 atoms): 47 s on 8 vCPUs (AMD EPYC).", "r²SCAN+rVV10 relaxation in our DFT code, with the learned potential PET-MAD choosing the steps, 3 runs (158 atoms): 113 to 120 s each on 16 vCPUs (AMD EPYC).", "r²SCAN+rVV10 single point in our DFT code, with a search for lower electronic states, 5 runs (158 to 171 atoms): 208 to 1,113 s each on 16 vCPUs (AMD EPYC, Intel Xeon).", "search for the step's paths with the learned potential PET-MAD and D3(BJ) (171 atoms): 2,846 s on 16 vCPUs (Intel Xeon).", "r²SCAN+rVV10 relaxation of a molecule in our DFT code, with the learned potential PET-MAD choosing the steps (13 atoms): 19 s on 8 vCPUs (AMD EPYC).", "r²SCAN+rVV10 single point of a molecule in our DFT code, with a search for lower electronic states (13 atoms): 30 s on 8 vCPUs (AMD EPYC).", "r²SCAN+rVV10 search for saddles and their ends in our DFT code, with the learned potential PET-MAD choosing the steps (171 atoms): 1,380 s on 16 vCPUs (Intel Xeon).", "rev-vdW-DF2 single point of a molecule in our DFT code, with a search for lower electronic states (13 atoms): 15 s on 8 vCPUs (AMD EPYC).", "RPBE single point of a molecule in our DFT code, with a search for lower electronic states (13 atoms): 14 s on 8 vCPUs (AMD EPYC).", "HSE06-D3(BJ) single point of a molecule in our DFT code, with a search for lower electronic states (13 atoms): 25 s on 8 vCPUs (AMD EPYC).", "rev-vdW-DF2 single point in our DFT code, with a search for lower electronic states, 2 runs (158 to 171 atoms): 143 to 241 s each on 16 vCPUs (AMD EPYC).", "RPBE single point in our DFT code, with a search for lower electronic states, 2 runs (158 to 171 atoms): 155 to 414 s each on 16 vCPUs (AMD EPYC, AMD EPYC 9755).", "HSE06-D3(BJ) single point in our DFT code, with a search for lower electronic states (158 atoms): 40 s on one H200.", "HSE06-D3(BJ) single point in our DFT code, with a search for lower electronic states (171 atoms): 51 s on one H100.", "r²SCAN+rVV10 force constants by finite differences in our DFT code, 2 runs (158 to 171 atoms): 837 to 4,290 s each on 16 vCPUs (AMD EPYC).", "r²SCAN+rVV10 force constants by finite differences in our DFT code (13 atoms): 217 s on 8 vCPUs (AMD EPYC).", "single points of a molecule or a capped cluster in HSE06-D3(BJ), ωB97M-V, r²SCAN+rVV10, in a triple-zeta basis, in our DFT code, 2 runs (13 to 21 atoms): 9 to 35 s each on 8 vCPUs (AMD EPYC).", "single points of a molecule or a capped cluster in HSE06-D3(BJ), ωB97M-V, r²SCAN+rVV10, in a triple-zeta basis, in our DFT code (34 atoms): 55 s on 16 vCPUs (Intel Xeon)."]}